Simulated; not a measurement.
{"formula": "Cs2PdTeS", "space_group": "Imm2", "property": "spin–orbit splittings at the band edges", "method": {"name": "r²SCAN with spin–orbit coupling", "program": "dft", "known_error": "In our tests on 11 semiconductors with no atom heavier than tellurium, r²SCAN's split-off energies were typically 5% under the measured ones (in Carrier and Wei, arXiv:cond-mat/0403409), while its gaps are usually too narrow, and its spin splittings have had only one test against measurement (Sakano et al., arXiv:1205.3005)."}, "notes": ["The bands, and so the gap, were made self-consistent with spin–orbit coupling, with no atom moved.", "Coordinates of k are in the reciprocal axes of the conventional cell.", "The remaining notes are on the crystal's structure and ground state.", "Without spin–orbit coupling, a narrow gap in r²SCAN+rVV10 of a compound of Sb, Te, Hg or Tl can be too wide as well as too narrow."], "structure": {"cell": {"a": 3.866, "b": 10.878, "c": 7.899}, "sites": [["Cs", "4d", 0, 0.1887, 0], ["Pd", "2a", 0, 0, 0.4509], ["Te", "2b", 0, 0.5, 0.1751], ["S", "2b", 0, 0.5, 0.7624]], "relaxed_in": "r²SCAN+rVV10", "starting_structure": "a calculated one from the Open Quantum Materials Database"}, "values": {"r²SCAN_gap_without_the_coupling_eV": 1.15, "r²SCAN_gap_with_the_coupling_eV": 1.06, "valence_top_at": "near k = (0, 0.08, 0)", "conduction_bottom_at": "near k = (0.28, 0, 0.56)", "valence_spin_splitting_meV": 23, "valence_spin_splitting_coefficient_α_eV_Å": 0.25, "conduction_spin_splitting_meV": 110}, "ground_state": {"method": "r²SCAN+rVV10", "program": "dft", "energy_above_hull_meV_per_atom": 31, "magnetic_order": "none"}, "notes_on_the_results": {"notes": ["Without the coupling, neither edge is a threefold level that lies clear of the other bands, so no split-off energy is given.", "Spins at the valence edge: the band's two branches lie 23 meV apart. The edge lies 0.048 Å⁻¹ from Γ, where time reversal makes them meet, and 7.7 meV higher than the band there. Near Γ they part by 2αk, with a linear coefficient α of 0.25 eV Å along [0 1 0], 0.09 along [1 0 0], and next to nothing at right angles to both. The spins keep mostly to one axis, along [1 0 0]. Their component along it makes up 91% of their squared length, with each direction of k weighted by its splitting squared. Rashba's pattern makes up 78% of the spins' squared length, with the same weights.", "Spins at the conduction edge: the band's two branches lie 107 meV apart, with their spins along [0 1 0]. The edge is a valley away from the k-points at which time reversal makes them meet, so it has no linear coefficient. Of such points the band comes nearest to the edge at the zone-boundary point k = (0.5, 0, 0.5), 237 meV higher, near which its branches part by 2αk, with α of 0.13 eV Å roughly along [1 0 0], 0.06 along [0 1 0], and next to nothing at right angles to both."]}, "run_times": {"this_property": ["r²SCAN single point, 2 runs (5 atoms): 11 s (72 k-points) and 25 s (288 k-points) on 4 vCPUs (Intel Xeon).", "r²SCAN single point with band energies, 3 runs (5 atoms, 72 k-points): from 12 s (bands at 17 k-points) to 19 s (bands at 84 k-points) on 4 vCPUs (Intel Xeon), summing to 46 s.", "r²SCAN+SOC single point with band energies (5 atoms, 72 k-points, with a search for the band edges over many further k-points): 9 s on 16 vCPUs (AMD EPYC).", "Together these used 7.9 vCPU-minutes."]}}